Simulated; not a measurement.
{"reaction": "InCl3(CO) → InCl3 + CO", "what": "Loss of CO from carbonyltrichloroindium as a neutral molecule, in the gas", "ligands": {"CO": "carbonyl"}, "about": "Each species is calculated as one uncharged molecule in vacuum, in its lowest form found, whatever its form in a real solid, liquid or vapour. Molecules are chosen to fill series, and some have never been made.", "series": ["Loss of CO from MCl3(CO) as a neutral molecule, in the gas", "Loss of L from InCl3L as a neutral molecule, in the gas", "Loss of CO from In(CO)Z3 as a neutral molecule, in the gas"], "method": {"program": "The DFT code, in Gaussian basis sets, with all electrons and scalar relativity (X2C).", "structures": "Shapes, conformers and spins were searched with the learned potential OrbMol-v2. The lowest few of each spin were then relaxed in PBE0-D3(BJ), which also gave the harmonic vibrations. That used x2c-TZVPPall on C and H, and the energies' basis on other atoms.", "energies": "Single points on those structures, each with a search for lower electronic states, in x2c-TZVPPall (quadruple zeta from K on) with added diffuse functions, and with no counterpoise correction. Open shells are unrestricted, and so is a singlet where that lowers it. Each species has the spin that is lowest in ωB97M-V, which is the main method. ωB97M(2) is a double hybrid.", "CCSD(T)": "On restricted Hartree–Fock orbitals, in x2c-TZVPPall, plus MP2's change on going to x2c-QZVPPall with added diffuse functions. Hf to Hg instead have cc-pwCVTZ-PP and cc-pwCVQZ-PP, with core potentials. The valence is correlated, with any shells just under it, and the rest is frozen. It isn't extrapolated to a complete basis.", "thermal_terms": "An ideal gas at 1 bar, of rigid rotors with PBE0-D3(BJ)'s unscaled harmonic vibrations. The entropy of modes under about 100 cm⁻¹ is damped by Grimme's formula. Only one conformer counts, so entropies and free energies of floppy molecules are rough. All the methods share these terms, and the spin–orbit shift.", "charges_and_bond_orders": "Intrinsic charges and spin populations come from the DFT code's own form of intrinsic atomic orbitals, and bond orders are Wiberg–Mayer indices in similar orbitals.", "spin_orbit_coupling": "Its shift is that of self-consistent two-component PBE0, in a triple-zeta basis with spin–orbit core potentials on heavy atoms. A light degenerate radical has its first-order lowering instead, and a free F, Cl or Br atom has its hydride's shift plus that lowering (an atom's from the DFT code's built-in PBE atom)."}, "check_against_measurements": "On 25 measured binding enthalpies of neutral ligands (mostly CO on transition metals, and amines and ethers on group 13), ωB97M-V is off by a mean of 13 kJ/mol (12%), and misses the marks that were set beforehand. Its changes between like molecules are 52% off, and 23 of the 27 clear ones have the right sign. The other methods' mean errors are PBE0-D3(BJ) 14% (a miss), r²SCAN-D4 17% (a miss), ωB97M(2) 27% (a miss), CCSD(T) 9.9% on 18. CCSD(T)'s leaves out 2 cases with a free Cu atom or opposed spins, withheld by a rule made after this check showed that such values can be far off.", "check_of_the_search": "Of 139 random reactions that were searched again, with 2.5 times the effort and other random starts, 0 of 263 species and 2 of 32 saddles came out over 4 kJ/mol lower. The largest fall in a barrier was 41 kJ/mol (13%). The reaction enthalpies moved by a mean of 0.1 kJ/mol (0.04%). That leaves out 1 whose repeat hadn't ended.", "products_less_reactants": {"enthalpy_at_298_K_kJ_per_mol": {"ωB97M-V": 31.6, "PBE0-D3(BJ)": 33.1, "r²SCAN-D4": 35.1, "ωB97M(2)": 34.1, "CCSD(T)": 31.5}, "agreement": "The 5 values agree on its sign. They span 4 kJ/mol, or 11% of ωB97M-V's.", "its_parts_kJ_per_mol": {"ωB97M-V electronic energy": 36.2, "spin–orbit shift": -0.1, "PBE0-D3(BJ) zero-point energy": -4.1, "heating to 298 K": -0.5}, "PBE0-D3(BJ)_entropy_at_298_K_J_per_mol_K": 123, "ωB97M-V_Gibbs_energy_at_1_bar_kJ_per_mol": {"298 K": -5, "500 K": -32, "700 K": -58}, "D3(BJ)_dispersion's_part_of_PBE0's_value_kJ_per_mol": 6.4}, "the_broken_bond_in_PBE0-D3(BJ)": {"ligand": "CO", "distances_Å": {"In–C": 2.579}, "bond_order": 0.33, "relaxed_force_constant_N_per_m": 25, "ligand's_intrinsic_charge_e": 0.19, "ligand's_Bader_charge_e": 0.06, "electronic_energy_to_part_the_unrelaxed_fragments_kJ_per_mol": 41, "their_relaxation_afterwards_kJ_per_mol": {"the rest": -4, "the ligand": 0}}, "ceilings_on_the_rate": {"method": "A rough ceiling, as no path was searched: the equilibrium constant, times the rate at which the two products would rejoin if every collision of hard spheres 5 Å across did so, and at most kT/h. A barrier to rejoining, a change of spin or the need to line up makes the real rate lower, perhaps by powers of ten. It's the forward rate alone, in the high-pressure limit, so a small molecule at a reactor's pressure can be far slower, and a surface far faster. The rates aren't checked against measurements, and an error of 10 kJ/mol changes one 8-fold at 300 °C. The methods share their entropies, whose error can be tenfold too, and isn't in the spread.", "200 °C": {"log10_of_the_rate_per_s": {"ωB97M-V": 13.0, "PBE0-D3(BJ)": 12.8, "r²SCAN-D4": 12.6, "ωB97M(2)": 12.7, "CCSD(T)": 13.0}, "spread_across_methods_in_powers_of_ten": 0.4, "at the cap that kT/h sets": ["ωB97M-V", "CCSD(T)"]}, "300 °C": "In every method it's at the cap that kT/h sets, 10^13.1 per s, so the energies don't limit it.", "400 °C": "In every method it's at the cap that kT/h sets, 10^13.1 per s, so the energies don't limit it."}, "species": [{"species": "InCl3(CO)", "name": "carbonyltrichloroindium", "formula": "CCl3InO", "spin": "singlet", "starts_relaxed": {"by the learned potential": 32, "by DFT, until clearly higher": 5}, "in_PBE0-D3(BJ)": {"bonds_to_the_centre": [{"ligand": "Cl", "count": 3, "distances_Å": {"In–Cl": 2.31}, "bond_order": 0.87, "relaxed_force_constant_N_per_m": 215, "ligand's_intrinsic_charge_e": -0.38}, {"ligand": "CO", "count": 1, "distances_Å": {"In–C": 2.579}, "bond_order": 0.33, "relaxed_force_constant_N_per_m": 25, "ligand's_intrinsic_charge_e": 0.19}], "angles_degrees": {"C–In–Cl": [94], "Cl–In–Cl": [119, 120]}, "centre's_charge_e": {"intrinsic": 0.94, "Bader": 1.65}, "dipole_moment_D": 2.56, "highest_filled_level_eV": -9.17, "orbital_gap_eV": 6.7, "zero_point_energy_kJ_per_mol": 26.0, "entropy_at_298_K_J_per_mol_K": 411, "strongest_harmonic_infrared_bands_[cm⁻¹,km/mol]": [[102, 22], [136, 8], [342, 1], [386, 136], [2301, 77]], "atoms_Å": "In 0.000 0.000 0.000; Cl 1.248 -1.382 -1.367; Cl 0.263 2.289 -0.161; Cl -1.076 -0.890 1.840; C -2.092 -0.066 -1.507; O -2.998 -0.094 -2.159"}}, {"species": "InCl3", "name": "indium trichloride", "formula": "Cl3In", "spin": "singlet", "starts_relaxed": {"by the learned potential": 16, "by DFT, until clearly higher": 3}, "in_PBE0-D3(BJ)": {"bonds_to_the_centre": [{"ligand": "Cl", "count": 3, "distances_Å": {"In–Cl": 2.294}, "bond_order": 0.93, "relaxed_force_constant_N_per_m": 232, "ligand's_intrinsic_charge_e": -0.34}], "angles_degrees": {"Cl–In–Cl": [120]}, "centre's_charge_e": {"intrinsic": 1.03, "Bader": 1.63}, "dipole_moment_D": 0.0, "highest_filled_level_eV": -9.47, "orbital_gap_eV": 6.54, "zero_point_energy_kJ_per_mol": 8.5, "entropy_at_298_K_J_per_mol_K": 336, "strongest_harmonic_infrared_bands_[cm⁻¹,km/mol]": [[100, 13], [396, 140]], "atoms_Å": "In 0.000 0.000 0.000; Cl 0.502 -2.234 0.143; Cl -2.055 0.668 -0.773; Cl 1.552 1.567 0.632"}}, {"species": "CO", "name": "carbon monoxide", "formula": "CO", "smiles": "[C-]#[O+]", "spin": "singlet"}], "run_times": ["search over shapes, conformers and spins, with the learned potential OrbMol-v2, 3 runs (2 to 6 atoms): 11 to 30 s each on 4 vCPUs (AMD EPYC, Intel Xeon).", "PBE0-D3(BJ) relaxations and vibrations, in the DFT code, 3 runs (2 to 6 atoms): 6 to 539 s each on 4 vCPUs (AMD EPYC).", "single points in four functionals, with PBE0's charges and bond orders, in the DFT code, 3 runs (2 to 6 atoms): 9 to 85 s each on 4 vCPUs (AMD EPYC).", "PBE0 single points without and with spin–orbit coupling, in the DFT code, 3 runs (2 to 6 atoms): 3 to 11 s each on 4 vCPUs (AMD EPYC).", "CCSD(T) in a triple-zeta basis, and MP2 in a quadruple-zeta one, in the DFT code (6 atoms): 34 s on 16 vCPUs (AMD EPYC).", "CCSD(T) in a triple-zeta basis, and MP2 in a quadruple-zeta one, in the DFT code (4 atoms): 11 s on 8 vCPUs (AMD EPYC).", "CCSD(T) in a triple-zeta basis, and MP2 in a quadruple-zeta one, in the DFT code (2 atoms): 3 s on 4 vCPUs (AMD EPYC).", "PBE0-D3(BJ) single points of the two unrelaxed fragments, in the DFT code (4 atoms): 10 s on 4 vCPUs (AMD EPYC)."]}